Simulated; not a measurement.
{"formula": "CdGaSbS", "space_group": "R3m", "property": "band gap", "method": {"name": "HSE06, without phonons or spin–orbit coupling, but for the values that name the coupling", "program": "dft"}, "notes": ["The change that spin–orbit coupling makes to the gap is from HSE06 made self-consistent with it.", "In our tests on 16 gaps under 4 eV, HSE06 with the coupling was 0.2 eV narrower than measured on average, and it can be 1 eV narrower in an ionic crystal."], "structure": {"cell": {"a": 4.238, "c": 20.653}, "sites": [["Cd", "3a", 0, 0, 0], ["Ga", "3a", 0, 0, 0.489], ["Sb", "3a", 0, 0, 0.8655], ["S", "3a", 0, 0, 0.3762]], "relaxed_in": "r²SCAN+rVV10", "starting_structure": "a calculated one, made by putting other elements into a structure from the Materials Project or the Crystallography Open Database and relaxing it with the learned potential PET-OMat"}, "values": {"band_gap_eV": 0.91, "gap_type": "direct", "valence_top_at": "Γ", "conduction_bottom_at": "Γ", "least_direct_gap_eV": 0.91, "band_gap_with_spin_orbit_eV": 0.68, "least_direct_gap_with_spin_orbit_eV": 0.68}, "ground_state": {"method": "r²SCAN+rVV10", "program": "dft", "energy_above_hull_meV_per_atom": 14, "band_gap_eV": 0.52, "band_gap_with_spin_orbit_eV": 0.32, "magnetic_order": "none"}, "notes_on_the_results": {"on_the_method": {"known_error": "In our tests on 27 semiconductors to which it gave under 1 eV, HSE06 missed the measured gap by 0.2 eV on average."}}, "run_times": {"this_property": ["HSE06 single point with band energies (4 atoms, 196 k-points, bands at 1 k-point): 26 s on 16 vCPUs (AMD EPYC).", "HSE06 single point (4 atoms, 32 k-points): 5 s on 16 vCPUs (AMD EPYC).", "HSE06+SOC single point (4 atoms, 32 k-points): 26 s on 16 vCPUs (Intel Xeon).", "Together these used 15 vCPU-minutes."]}}